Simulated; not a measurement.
{"conductor": "Rh (fcc)", "boundary": "Σ3 (111)[1-10] symmetric tilt boundary (the coherent twin)", "disorientation_deg": 60.0, "guest": "Cu", "series": ["The resistance that guests add to the Σ3 (111)[1-10] symmetric tilt boundary of Rh (fcc)", "The resistance that Cu adds to conductors' grain boundaries"], "method": "Landauer transmission at zero bias between two semi-infinite perfect crystals, from plane-wave PAW DFT in our DFT code, in r²SCAN, PBEsol and LAK (the meta-GGA of Lebeda, Aschebrock and Kümmel), all on one structure. The junction's potential comes from a slab of 69 atoms, with about 15 Å or more of each crystal, k-points that span 38 Å or more, a Gaussian smearing of 0.1 eV and no search for lower electronic states. Each crystal's potential comes from a bulk run of its own. The plane waves fade out smoothly around 450 eV in r²SCAN, 360 eV in PBEsol and 570 eV in LAK. The conductance per area, G, is averaged over the electrons' energies at 300 K, with the atoms at rest, and is summed over 763 inequivalent k-points in r²SCAN, which the program refined. With G₁ and G₂ the perfect crystals' ballistic conductances, the specific resistance is 1/G − (1/G₁ + 1/G₂)/2, a formula that takes the arriving electrons' directions to be randomised. 1 fΩ m² is 10⁻¹⁵ Ω m². Those sizes and methods are of the cell with 5.33 guests per nm². The clean boundary has the same cutoffs, in its own repeat.", "structure_found_by": "The clean boundary is flat, ordered and at 0 K. 3,485 trials on interatomic potentials, ranked by the learned potential PET-MAD, proposed its forms. r²SCAN relaxed the best in a periodic bicrystal, whose boundaries are about 13 Å apart, and this is the lowest that ended soundly, or the simplest that ties with it. It was then set between two perfect crystals at r²SCAN's lattice, which were held at the offset of that bicrystal's grains, and r²SCAN relaxed the 20 Å between them again, in a slab with about 7 Å or more of each. At 1.33 guests per nm², a learned potential proposed the guest's sites, r²SCAN relaxed 2 of them, and the lowest sound one was taken. Each denser cell starts from that site in a smaller repeat, with no new search, so it needn't be the lowest form at its coverage, and whether it would form wasn't calculated. Every cell was relaxed as a bicrystal with guests at one of its two boundaries, whose grains could part and slide, and then between perfect crystals as the clean one was. The guests are an ordered array, and not a random one. The dilute guest had no moment over 0.1 μB, so no cell has spin.", "tests": "On 15 ordered grain boundaries in 11 conductors, 25 Å of each crystal in the slab changed the resistance by at most 0.5%. Relaxing a region about 10 Å thicker around each of those boundaries changed its resistance by at most 2%. As a second code, SIESTA with TBtrans repeated 200 of our smaller ordered boundaries in PBEsol, on the same structures and by the same formula. Of those, 95 had a guest, and 183 were drawn at random. It gave no result on 2 more. Our DFT code's whole resistance differed from SIESTA's by a median 1.3%, and by at most 20%. In seven null tests, in which the guest was the host's own atom in a shaken supercell, the resistance came within 1.5% of the clean boundary's, and our margin for a real change is twice that. Without the refined run, what the guests add in the main method moved by a median 0.2% of the clean boundary's resistance, and by at most 3%, in 51 cells of 19 cases. A null test at copper's coherent twin was then 3.6% off, so without that run the margin is 7% at a boundary that reflects under a tenth.", "lab_check": "We found no usable measurement of what a known amount of an impurity adds to a boundary's resistance. On elemental metals' clean boundaries this method missed its lab check, as in earlier studies, since real polycrystals resisted up to several times as much.", "the_dilute_site": {"about": "In r²SCAN, PBEsol and RPBE, on r²SCAN's structures, scaled to each method's lattice, at a fixed length and at 0 K. A negative energy favours the boundary over the guest's lowest site in the bulk. In 20 tests, twice the area moved such an energy by about 0.04 eV on average (3 to 6% of the mean size), and by 0.2 eV at most. The lab check above isn't of these energies.", "sort": "in place of Rh", "distance_from_the_boundary's_plane_A": 0.0, "segregation_energy_eV": {"r²SCAN": -0.11, "PBEsol": -0.11, "RPBE": -0.09}}, "by_coverage": [{"guests_per_nm2": 1.33, "guests'_spacing_along_their_rows_and_between_those_A": [9.3, 8.1], "doubts": ["Some of these results are doubtful; see the notes after them."], "results": {"r²SCAN": {"specific_resistance_fOhm_m2": 0.134, "conductance_per_fOhm_m2": 1.707, "perfect_crystal's_ballistic_conductance_per_fOhm_m2": 2.21, "percent_of_channels_reflected": 22.9, "program's_estimate_of_the_k_sum's_error_in_the_conductance_percent": 0.6}, "PBEsol": {"specific_resistance_fOhm_m2": 0.138, "conductance_per_fOhm_m2": 1.688, "perfect_crystal's_ballistic_conductance_per_fOhm_m2": 2.2, "percent_of_channels_reflected": 23.2, "program's_estimate_of_the_k_sum's_error_in_the_conductance_percent": 0.7}, "LAK": {"specific_resistance_fOhm_m2": 0.127, "conductance_per_fOhm_m2": 1.743, "perfect_crystal's_ballistic_conductance_per_fOhm_m2": 2.24, "percent_of_channels_reflected": 22.1, "program's_estimate_of_the_k_sum's_error_in_the_conductance_percent": 0.8}}, "clean_boundary's_specific_resistance_fOhm_m2": {"r²SCAN": 0.0737, "PBEsol": 0.0779, "LAK": 0.0672}, "added_resistance_fOhm_m2": {"r²SCAN": 0.0603, "PBEsol": 0.0596, "LAK": 0.0598}, "added_as_percent_of_the_clean": {"r²SCAN": 82, "PBEsol": 77, "LAK": 89}, "agreement": "All 3 methods with a value have it raise the resistance, by 77% to 89%.", "in_r²SCAN": {"guest's_neighbours_within_1.25_times_its_shortest_bonds_A": {"Rh": [2.68, 2.68, 2.68, 2.68, 2.68, 2.68, 2.68, 2.68, 2.68, 2.68, 2.68, 2.68]}, "widening_over_the_clean_boundary_A": -0.01, "grains'_slide_from_the_start_A": 0.0, "largest_change_in_a_distance_under_3.5_A_from_the_start_A": 0.0, "guest's_Bader_charge_e": 0.23}, "notes_on_the_results": {"doubts": ["In r²SCAN and PBEsol and LAK this cell or the clean one lacks the second, refined self-consistent run, so their difference is less sure."]}}, {"guests_per_nm2": 3.2, "guests'_spacing_along_their_rows_and_between_those_A": [4.7, 6.7], "doubts": ["Some of these results are doubtful; see the notes after them."], "results": {"r²SCAN": {"specific_resistance_fOhm_m2": 0.21, "conductance_per_fOhm_m2": 1.512, "perfect_crystal's_ballistic_conductance_per_fOhm_m2": 2.21, "percent_of_channels_reflected": 31.7, "program's_estimate_of_the_k_sum's_error_in_the_conductance_percent": 0.7}, "PBEsol": {"specific_resistance_fOhm_m2": 0.214, "conductance_per_fOhm_m2": 1.498, "perfect_crystal's_ballistic_conductance_per_fOhm_m2": 2.21, "percent_of_channels_reflected": 32.1, "program's_estimate_of_the_k_sum's_error_in_the_conductance_percent": 0.7}, "LAK": {"specific_resistance_fOhm_m2": 0.203, "conductance_per_fOhm_m2": 1.538, "perfect_crystal's_ballistic_conductance_per_fOhm_m2": 2.24, "percent_of_channels_reflected": 31.3, "program's_estimate_of_the_k_sum's_error_in_the_conductance_percent": 0.7}}, "clean_boundary's_specific_resistance_fOhm_m2": {"r²SCAN": 0.0737, "PBEsol": 0.0779, "LAK": 0.0672}, "added_resistance_fOhm_m2": {"r²SCAN": 0.136, "PBEsol": 0.136, "LAK": 0.136}, "added_as_percent_of_the_clean": {"r²SCAN": 184, "PBEsol": 175, "LAK": 203}, "agreement": "All 3 methods with a value have it raise the resistance, by 175% to 203%.", "in_r²SCAN": {"guest's_neighbours_within_1.25_times_its_shortest_bonds_A": {"Rh": [2.67, 2.67, 2.67, 2.67, 2.67, 2.67, 2.68, 2.68, 2.69, 2.69, 2.69, 2.69]}, "widening_over_the_clean_boundary_A": -0.03, "grains'_slide_from_the_start_A": 0.0, "largest_change_in_a_distance_under_3.5_A_from_the_start_A": 0.04, "guest's_Bader_charge_e": 0.23}, "notes_on_the_results": {"doubts": ["In r²SCAN and PBEsol and LAK this cell or the clean one lacks the second, refined self-consistent run, so their difference is less sure."]}}, {"guests_per_nm2": 5.33, "guests'_spacing_along_their_rows_and_between_those_A": [4.7, 4.0], "doubts": ["Some of these results are doubtful; see the notes after them."], "results": {"r²SCAN": {"specific_resistance_fOhm_m2": 0.327, "conductance_per_fOhm_m2": 1.284, "perfect_crystal's_ballistic_conductance_per_fOhm_m2": 2.21, "percent_of_channels_reflected": 42.0, "program's_estimate_of_the_k_sum's_error_in_the_conductance_percent": 1.0}, "PBEsol": {"specific_resistance_fOhm_m2": 0.337, "conductance_per_fOhm_m2": 1.264, "perfect_crystal's_ballistic_conductance_per_fOhm_m2": 2.2, "percent_of_channels_reflected": 42.6, "program's_estimate_of_the_k_sum's_error_in_the_conductance_percent": 0.9}, "LAK": {"specific_resistance_fOhm_m2": 0.314, "conductance_per_fOhm_m2": 1.312, "perfect_crystal's_ballistic_conductance_per_fOhm_m2": 2.23, "percent_of_channels_reflected": 41.2, "program's_estimate_of_the_k_sum's_error_in_the_conductance_percent": 0.9}}, "clean_boundary's_specific_resistance_fOhm_m2": {"r²SCAN": 0.0737, "PBEsol": 0.0779, "LAK": 0.0672}, "added_resistance_fOhm_m2": {"r²SCAN": 0.253, "PBEsol": 0.259, "LAK": 0.247}, "added_as_percent_of_the_clean": {"r²SCAN": 344, "PBEsol": 332, "LAK": 367}, "agreement": "All 3 methods with a value have it raise the resistance, by 332% to 367%.", "in_r²SCAN": {"guest's_neighbours_within_1.25_times_its_shortest_bonds_A": {"Rh": [2.67, 2.67, 2.67, 2.67, 2.67, 2.67, 2.69, 2.69, 2.69, 2.69, 2.69, 2.69]}, "widening_over_the_clean_boundary_A": -0.05, "grains'_slide_from_the_start_A": 0.0, "largest_change_in_a_distance_under_3.5_A_from_the_start_A": 0.05, "guest's_Bader_charge_e": 0.22}, "notes_on_the_results": {"doubts": ["In r²SCAN and PBEsol and LAK this cell or the clean one lacks the second, refined self-consistent run, so their difference is less sure."]}}], "the_boundary": {"about": "In r²SCAN, for the clean boundary in the periodic bicrystal. A bond joins atoms within 3.24 Å. An atom is disturbed if its neighbours lie, as a root mean square, over a tenth of the shortest bond from their places in either grain. So small an energy is sensitive to the k-points. ", "lattice_constants_A": [3.801, 3.801, 3.801], "energy_J_m2": 0.133, "excess_volume_A3_per_A2": 0.0, "repeat's_area_A2": 6.3, "the_boundary's_plane_is": "a mirror", "disturbed_atoms_per_nm2": 16.0, "net_bonds_missing_per_nm2": 0.0, "shortest_distances_A": {"bicrystal": {"Rh–Rh": 2.68}, "bulk": {"Rh–Rh": 2.69}}}, "structure_at_5.33_guests_per_nm2": {"guest's_place_among_the_atoms_between_counted_from_0": 14, "repeat_in_the_plane_A": [[4.0312, 2.3274, 0.0], [-4.0312, 2.3274, 0.0]], "lower_crystal": {"fills_the_heights_below_A": 3.292, "vectors_A": [[1.3437, -2.3274, 0.0], [2.6874, 0.0, 0.0], [1.3437, -0.7758, 2.1943]], "atoms_A": [["Rh", 2.016, 1.168, 6.584]]}, "atoms_between_A": [["Rh", 0.671, 1.945, 4.395], ["Rh", 3.36, 1.942, 4.395], ["Rh", -2.017, 1.942, 4.395], ["Rh", 2.015, 1.166, 6.581], ["Rh", -0.673, 1.166, 6.58], ["Rh", 0.671, 3.494, 6.61], ["Rh", -0.676, 2.716, 8.779], ["Rh", 0.671, 0.393, 8.779], ["Rh", 2.017, 2.716, 8.779], ["Rh", -2.019, 1.94, 10.968], ["Rh", 3.36, 1.94, 10.968], ["Rh", 0.67, 1.944, 10.968], ["Rh", 2.014, 1.166, 13.138], ["Rh", -0.673, 1.166, 13.138], ["Cu", 0.67, 3.493, 13.138], ["Rh", -2.02, 1.94, 15.307], ["Rh", 3.36, 1.94, 15.307], ["Rh", 0.67, 1.944, 15.307], ["Rh", -0.676, 2.716, 17.496], ["Rh", 2.017, 2.716, 17.496], ["Rh", 0.67, 0.394, 17.496], ["Rh", 0.67, 3.494, 19.665], ["Rh", -0.673, 1.167, 19.695], ["Rh", 2.014, 1.167, 19.695], ["Rh", 3.36, 1.943, 21.88], ["Rh", 0.671, 1.945, 21.88], ["Rh", -2.018, 1.943, 21.88]], "upper_crystal": {"fills_the_heights_above_A": 22.983, "vectors_A": [[-1.3437, 2.3274, 0.0], [-2.6874, 0.0, 0.0], [-1.3437, 0.7758, 2.1943]], "atoms_A": [["Rh", 0.671, 3.496, 19.692]]}}, "run_times": ["r²SCAN relaxation between two leads, in our DFT code, 2 runs (15 to 45 atoms): 10 to 173 s each on 16 vCPUs (AMD EPYC, AMD EPYC 9755).", "r²SCAN relaxation of a bicrystal and its third vector, in our DFT code (144 atoms): 15 s on one H100.", "r²SCAN relaxation of a bicrystal and its third vector, in our DFT code (144 atoms): 47 s on 32 vCPUs (AMD EPYC 9755).", "r²SCAN relaxation between two leads, in our DFT code, 2 runs (75 to 180 atoms): 16 to 26 s each on one H100.", "r²SCAN transmission in our DFT code, 2 runs (115 to 276 atoms): 99 to 579 s each on one H100.", "PBEsol transmission in our DFT code, 2 runs (115 to 276 atoms): 109 to 645 s each on one H100.", "LAK transmission in our DFT code, 2 runs (115 to 276 atoms): 113 to 628 s each on one H100.", "r²SCAN transmission in our DFT code, 2 runs (23 to 69 atoms): 173 to 1,648 s each on 16 vCPUs (AMD EPYC 9755, Intel Xeon).", "PBEsol transmission in our DFT code, 2 runs (23 to 69 atoms): 87 to 1,007 s each on 16 vCPUs (AMD EPYC).", "LAK transmission in our DFT code, 2 runs (23 to 69 atoms): 253 to 1,220 s each on 16 vCPUs (AMD EPYC, Intel Xeon 6975P-C).", "r²SCAN relaxation of a bicrystal and its third vector, in our DFT code, 4 runs (36 to 60 atoms): 12 to 172 s each on 16 vCPUs (Intel Xeon, Intel Xeon 6975P-C)."]}